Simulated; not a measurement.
{"formula": "NdOsH5", "space_group": "Cmcm", "property": "refractive index and optical absorption", "method": {"name": "r²SCAN by independent particles, moved to HSE06's gap, without excitons, local fields, phonons or spin–orbit coupling", "program": "our DFT code", "known_error": "We have no test with 4f electrons held in the core, and in our tests on 54 other crystals with direct gaps over 1.2 eV, it missed the refractive index measured below the gap by 3% on average."}, "notes": ["If p, d or f levels of Os form a band edge, spin–orbit coupling mixes them, which can shrink the spread between polarisations. The 4f electrons of Nd are held in the core, so every transition from or to them is missing, and the real crystal can absorb light below these onsets.", "The onsets share the error of HSE06's gap. In our tests on 13 compounds of Ru, Rh or Os without moments, to which it gave under 2.3 eV, HSE06's gap was always wider than the measured one, by 0.35 eV on average.", "Coordinates of k are in the reciprocal axes of the conventional cell.", "The remaining notes are on the crystal's structure and ground state.", "Nd is calculated as trivalent, with its 4f electrons held in the core, so their moment and levels are left out. Its PAW file is pslibrary's, regenerated with an added f projector that was set by agreement with VASP.", "The gap in r²SCAN is typically 20 to 30% too narrow, by our tests.", "The ground state's values with spin–orbit coupling are our DFT code's without it, plus the changes that VASP finds in r²SCAN, since our DFT code can't add it with our PAW files that hold 4f electrons in the core."], "caution": "Some of these results are doubtful; see the notes after them.", "values": {"refractive_index_at_long_wavelengths": 2.69, "electronic_permittivity": 7.23, "refractive_index_at_589_nm": 2.93, "refractive_index_at_589_nm_by_polarisation": {"along a": 2.77, "along b": 2.75, "along c": 3.26}, "birefringence_at_long_wavelengths": 0.252, "birefringence_at_589_nm": 0.509, "abbe_number": null, "onset_of_direct_absorption_at_1_per_μm_eV": 2.55, "onset_above_band_gap_eV": 0.06, "onset_of_direct_absorption_at_10_per_μm_eV": 2.61, "direct_absorption_at_589_nm_per_μm": 0, "efficiency_of_an_ideal_solar_cell_0.5_μm_thick_by_direct_absorption_percent": 11.3}, "structure": {"cell": {"a": 4.937, "b": 8.489, "c": 6.297}, "sites": [["Nd", "4c", 0, 0.3353, 0.25], ["Os", "4a", 0, 0, 0], ["H", "4c", 0, 0.897, 0.25], ["H", "16h", 0.2454, 0.3767, 0.5682]], "relaxed_in": "r²SCAN", "starting_structure": "a guess, made by putting other elements into another crystal's structure, and relaxing or resizing it with learned potentials"}, "ground_state": {"method": "r²SCAN", "program": "our DFT code", "energy_above_hull_meV_per_atom": 0, "magnetic_order_without_4f_moments": "none"}, "notes_on_the_results": {"notes": ["Every transition is moved up by 0.77 eV, which makes the least direct gap 2.55 eV, as in HSE06. The band gap in HSE06 is 2.49 eV, and without phonons nothing is absorbed between the two.", "The transition across r²SCAN's least direct gap, at a point near k = (0, 0, 0.27), is allowed: its Kane energy 2|p|²/m is 1.45 eV, as a mean over polarisations (0.00 along a, 0.00 along b and 4.3 along c).", "Some polarisation reaches 1 per μm at 2.55 eV, and at 2.99 eV all of them do, a spread of 0.44 eV. By axis, it is first reached at 2.68 eV along a, 2.99 eV along b and 2.55 eV along c.", "Up to 10 eV, the mean ε₂, smoothed by 0.1 eV, has peaks of 6.4 at 4.2 eV, 8.8 at 6.0 eV and 8.3 at 7.3 eV.", "The mean index rises by 0.5508 from 656 to 486 nm, for an Abbe number of 3.5, which doesn't count, since the crystal absorbs at or near those wavelengths.", "Sunlight (AM1.5G) offers 6.3 mA/cm² above the band gap of 2.49 eV, of which a film 500 nm thick on a mirror, with no reflection at its front, absorbs 5.6 by direct transitions. With only the radiative loss of a perfect absorber with that gap, a film's efficiency would be 11.3%.", "Spin–orbit coupling, which is left out, narrows the least direct gap by an estimated 0.08 eV, and may move the onsets by as much."]}, "run_times": {"this_property": ["Our DFT code, HSE06 single point with band energies (14 atoms, 90 k-points, bands at 8 k-points): 95 s on 16 vCPUs (Intel Xeon).", "Our DFT code, r²SCAN single point with independent-particle optics (14 atoms, 144 k-points, 72-point k-mesh for the optics, 86 bands, k·p interpolation between the k-points): 81 s on 4 vCPUs (Intel Xeon).", "Our DFT code, r²SCAN single point with independent-particle optics (14 atoms, 144 k-points, 1 k-point for the optics, 39 empty bands): 19 s on 4 vCPUs (Intel Xeon).", "Together these used 32 vCPU-minutes."]}}